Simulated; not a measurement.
{"formula": "La2InAl2", "space_group": "P4/mbm", "property": "relaxed structure and formation energy", "method": {"name": "r²SCAN", "program": "dft", "known_error": "On alloys and other crystals with few anions or none in our tests, it missed measured formation enthalpies by 0.05 eV per atom and volumes by 1.5% on average. Its competing phases and elements may have used any of our builds. Put on one zero, their energies agreed within 0.13 meV per atom in nine of ten, but about one magnetic run in fifty ended in another state."}, "notes": ["A learned potential took the relaxation's first steps, and DFT finished it. No distortion of lower symmetry was looked for, except any that an order of spins or orbitals brings, so the crystal may be unstable against one.", "The hull is built from a list of measured and predicted phases of these elements, in the same method. Most of those were relaxed by a learned potential and then loosely by DFT, which in a few left the potential's cell as it was.", "The states at the Fermi level are averaged over about 0.1 eV.", "The formation energy is relative to double hcp La, tetragonal In and fcc Al.", "Our list of phases has no other structure of this formula, so none was compared."], "structure": {"cell": {"a": 7.466, "c": 4.902}, "sites": [["La", "4g", 0.1716, 0.6716, 0], ["In", "2b", 0, 0, 0.5], ["Al", "4h", 0.3737, 0.8737, 0.5]], "relaxed_in": "r²SCAN", "before_relaxation": {"source": "a calculated one from the Alexandria database", "space_group": "P4/mbm", "cell": {"a": 7.479, "c": 4.863}, "sites": [["La", "4g", 0.1715, 0.6715, 0], ["In", "2b", 0, 0, 0.5], ["Al", "4h", 0.3739, 0.8739, 0.5]]}}, "values": {"formation_energy_eV_per_atom": -0.51, "energy_above_hull_meV_per_atom": 79, "cohesive_energy_eV_per_atom": 4.0, "band_gap_eV": 0.0, "states_at_fermi_level_per_eV_per_atom": 0.93, "unenhanced_sommerfeld_coefficient_mJ_per_K2_per_mol_of_atoms": 2.2, "density_g_per_cm3": 5.43, "volume_Å3_per_atom": 27.32, "magnetic_order": "none", "dimensions_of_bonding": 3, "is_polar": false, "nearest_neighbours_Å": {"Al–Al": 2.67, "In–Al": 2.95, "La–Al": 3.25}, "neighbours": {"La": "6 Al (2 at 3.25 and 4 at 3.33 Å), 5 La (1 at 3.62 and 4 at 3.91 Å) and 4 In at 3.70 Å", "In": "4 Al at 2.95 Å and 8 La at 3.70 Å [cuboctahedron]", "Al": "1 Al at 2.67 Å, 2 In at 2.95 Å and 6 La (2 at 3.25 and 4 at 3.33 Å)"}, "lowest_mixture_of_other_formulas": [{"formula": "LaAl2", "space_group": "Fd-3m", "share_of_atoms": 0.6, "formation_energy_eV_per_atom": -0.541, "structure_is_from": "the Materials Project"}, {"formula": "LaIn", "space_group": "I4/mmm", "share_of_atoms": 0.4, "formation_energy_eV_per_atom": -0.66, "structure_is_from": "our own calculations"}], "energy_above_that_mixture_meV_per_atom": 79}, "notes_on_the_results": {"notes": ["No lower state came from starting with parallel or opposed spins."]}, "run_times": {"relaxation_and_ground_state": ["The learned potential PET-MAD, first guess at the structure, which DFT may not use (10 atoms): 10 s on 4 vCPUs (Intel Xeon).", "r²SCAN single point, 11 runs (10 atoms): from 7 s (175 k-points, light settings) to 37 s (175 k-points, spin-polarised, light settings) on 4 vCPUs, summing to 3.5 min.", "r²SCAN single point, 6 runs (20 atoms, 64 k-points, spin-polarised, light settings): 6 to 12 s each on 16 vCPUs (AMD EPYC), summing to 54 s.", "r²SCAN relaxation (10 atoms, 144 k-points, 6 steps): 11 s on 16 vCPUs (AMD EPYC).", "r²SCAN single point with band energies (10 atoms, 160 k-points, bands at 108 k-points): 6 s on 16 vCPUs (AMD EPYC).", "Together these used 34 vCPU-minutes."]}}